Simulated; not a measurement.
{"material": "amorphous Si₇₁Al₂₉ oxynitride with 65% N", "family": "silicate glasses and oxynitrides", "design": {"base": "Si", "second": "Al", "second_percent": 29, "third": null, "third_percent": 0, "fourth": null, "fourth_percent": 0, "nitrogen": 65}, "nominal_atomic_percent": {"Al": 12.08, "N": 37.92, "O": 20.42, "Si": 29.58}, "method": "One cell of this glass, which learned potentials quenched from the melt and DFT then relaxed. One cell's values scatter about the glass's. Springs kept the hot anions from pairing. So fast a quench leaves more disorder than a real glass has, and the composition may really crystallise or unmix. VASP then calculated the cells in r²SCAN+rVV10 at one k-point, without spin. A cell counts as relaxed if no force is over 0.15 eV/Å. A learned potential proposes how the ions follow a strain or a field, and directions in which it slides are pinned. That can leave one cell's modulus a fifth too high. The moduli are Voigt's averages, an upper bound. Neighbours are counted within 1.32 times the cation's usual distance to its three nearest anions, and their means are over the cations. The mean bond length averages each kind of bond's median. The formation energy is from the elements' crystals and molecules, whose runs had their own cutoff and k-meshes, with no correction. The electrons' responses are plain r²SCAN's. The spectrum is of independent electrons on a finer mesh, with the empty bands raised by HSE06's shift. Tauc's line is fitted where α is 30,000 to 200,000 per cm, and no gap is given where it ends well below the cells' lowest transitions. The index is at 633 nm, from ε∞ in a finite field, with that spectrum's dispersion.", "check_against_measurements": {"summary": "Against measurements on dense films and bulk glasses of oxides and oxynitrides, this method's mean error, and its root-mean-square error in a change, were: density 1% low and 5% (45 cases); Young's modulus 18% low and 21% (29 cases); index 1% high and 3% (34 cases); dielectric constant κ 3% low and 37% (76 cases); Tauc gap 13% low and 23% (31 cases, and 1 with no value). Over amorphous materials of all sorts, they were 1% high and 2% for 50 bond lengths, and 1% high and 13% for 53 coordination numbers. No formation energy or thermal conductivity was compared.", "properties": {"density": {"bar": "met", "least_change_taken_as_resolved": "12%"}, "Young's modulus": {"bar": "missed, with an error in a change of 21% (23% among films), against a bar of 11% and 64% for predicting no change", "least_change_taken_as_resolved": "26%"}, "refractive index": {"bar": "missed, with an error in a change of 4.1% among films, against a bar of 3.5% and 19% for predicting no change", "least_change_taken_as_resolved": "7%"}, "dielectric constant κ": {"bar": "missed, with an error in a change of 37% (45% among films), against a bar of 15% and 90% for predicting no change", "least_change_taken_as_resolved": "57%"}, "Tauc gap": {"bar": "missed, with an error in a change of 23%, against a bar of 9% and 39% for predicting no change", "least_change_taken_as_resolved": "26%"}, "mean bond length": {"bar": "missed, with an error in a change of 2.7% among films, against a bar of 2% and 22% for predicting no change", "least_change_taken_as_resolved": "4%"}, "mean coordination number": {"bar": "missed, with an error in a change of 13% (15% among films), against a bar of 10% and 69% for predicting no change", "least_change_taken_as_resolved": "17%"}}}, "atoms_in_the_cell": {"Al": 12, "N": 38, "O": 19, "Si": 29}, "density_g_per_cm3": 2.949, "youngs_modulus_gpa": 185.415, "mean_coordination": 4.049, "mean_bond_length_angstrom": 1.751, "formation_energy_ev_per_atom": -1.739, "static_dielectric_constant": 8.527, "refractive_index": 1.893, "tauc_gap_ev": 4.601, "bulk_modulus_gpa": 118.489, "shear_modulus_gpa": 74.813, "electronic_dielectric_constant": 3.496, "hse06_gap_between_levels_at_gamma_ev": 3.79, "failures": [], "structure_from_the_learned_potential": {"cubic_cell_side_angstrom": 10.379, "positions_angstrom": {"Al": [[4.854, 6.083, 8.637], [5.676, 10.25, 6.778], [2.492, 5.047, 2.323], [6.996, 9.688, 4.509], [2.559, 5.96, 6.65], [7.634, 4.802, 8.419], [2.375, 1.469, 7.059], [8.672, 6.284, 1.131], [8.328, 4.255, 4.567], [0.393, 8.106, 6.496], [5.68, 3.35, 0.209], [8.631, 10.093, 7.363]], "N": [[1.661, 6.224, 3.462], [3.246, 8.567, 4.102], [0.366, 1.273, 4.212], [8.278, 8.862, 8.772], [6.623, 9.149, 0.731], [4.888, 7.447, 9.747], [8.557, 1.52, 7.846], [0.969, 5.261, 6.051], [9.939, 4.253, 3.709], [10.162, 7.262, 10.341], [4.349, 7.906, 1.712], [2.207, 3.737, 4.126], [0.473, 8.552, 4.654], [2.682, 5.883, 8.515], [4.074, 5.181, 5.739], [9.158, 2.06, 2.089], [2.013, 8.324, 10.196], [7.95, 2.381, 4.499], [2.124, 5.526, 0.579], [9.368, 4.172, 8.051], [9.956, 6.909, 7.601], [6.805, 6.441, 1.571], [6.212, 5.689, 7.5], [7.577, 0.98, 10.343], [2.308, 0.063, 5.861], [8.749, 7.237, 2.975], [1.238, 3.083, 1.895], [10.217, 2.211, 9.954], [5.012, 2.959, 3.998], [6.134, 8.171, 3.878], [6.594, 5.26, 4.138], [9.593, 9.944, 0.523], [0.728, 8.7, 2.3], [4.91, 1.716, 0.325], [5.13, 0.047, 2.606], [10.239, 9.837, 6.715], [5.602, 0.758, 5.071], [8.597, 10.046, 3.651]], "O": [[7.286, 9.65, 6.271], [6.286, 3.487, 6.196], [6.881, 3.314, 9.226], [4.213, 4.942, 2.415], [2.235, 7.747, 6.498], [9.341, 4.687, 1.111], [8.036, 6.185, 9.542], [4.524, 8.986, 6.623], [2.168, 0.988, 0.462], [0.858, 2.246, 7.395], [6.41, 3.681, 1.741], [3.458, 2.579, 6.264], [2.956, 1.314, 3.392], [5.983, 0.891, 8.135], [3.261, 0.9, 8.419], [4.591, 4.565, 9.767], [4.188, 9.886, 0.053], [8.623, 5.33, 5.879], [2.386, 3.183, 9.693]], "Si": [[7.988, 9.644, 10.229], [9.058, 1.326, 3.647], [3.557, 0.982, 9.953], [3.669, 8.315, 0.193], [7.196, 1.708, 8.793], [1.697, 7.923, 3.536], [9.881, 5.325, 6.915], [9.628, 8.657, 3.331], [4.671, 8.708, 3.153], [6.377, 2.322, 5.059], [4.546, 1.224, 3.69], [1.622, 2.242, 3.454], [0.697, 10.317, 5.337], [5.841, 7.576, 0.814], [0.48, 8.765, 0.647], [9.04, 7.364, 8.933], [1.497, 6.697, 9.902], [2.937, 4.694, 9.738], [5.58, 4.324, 2.946], [9.893, 2.542, 8.216], [3.609, 3.653, 5.117], [5.793, 5.088, 5.986], [5.596, 0.205, 0.941], [7.074, 6.878, 3.24], [1.351, 2.383, 0.305], [0.95, 4.974, 4.396], [9.915, 3.626, 2.135], [9.199, 1.272, 0.59], [3.149, 8.996, 5.808]]}}, "structure_relaxed_by_dft": {"cubic_cell_side_angstrom": 10.36, "positions_angstrom": {"Al": [[4.843, 6.065, 8.611], [5.664, 10.226, 6.771], [2.495, 5.034, 2.317], [6.987, 9.665, 4.505], [2.556, 5.951, 6.636], [7.616, 4.794, 8.406], [2.37, 1.472, 7.051], [8.648, 6.272, 1.112], [8.315, 4.246, 4.564], [0.397, 8.094, 6.492], [5.658, 3.356, 0.213], [8.615, 10.068, 7.357]], "N": [[1.671, 6.218, 3.457], [3.248, 8.56, 4.101], [0.37, 1.273, 4.206], [8.261, 8.844, 8.758], [6.61, 9.114, 0.731], [4.868, 7.417, 9.726], [8.531, 1.513, 7.842], [0.971, 5.248, 6.039], [9.923, 4.235, 3.705], [10.137, 7.258, 10.333], [4.327, 7.898, 1.706], [2.214, 3.736, 4.101], [0.476, 8.537, 4.649], [2.658, 5.872, 8.503], [4.069, 5.181, 5.729], [9.134, 2.059, 2.093], [2.006, 8.32, 10.153], [7.939, 2.374, 4.509], [2.11, 5.519, 0.58], [9.35, 4.164, 8.039], [9.952, 6.893, 7.598], [6.778, 6.407, 1.573], [6.212, 5.688, 7.486], [7.529, 0.969, 10.339], [2.307, 0.072, 5.851], [8.739, 7.23, 2.947], [1.236, 3.069, 1.885], [10.182, 2.204, 9.936], [5.007, 2.957, 3.997], [6.126, 8.158, 3.866], [6.585, 5.25, 4.135], [9.572, 9.936, 0.525], [0.739, 8.694, 2.293], [4.885, 1.727, 0.332], [5.139, 0.054, 2.595], [10.22, 9.822, 6.706], [5.594, 0.75, 5.056], [8.584, 10.026, 3.649]], "O": [[7.274, 9.634, 6.265], [6.277, 3.482, 6.194], [6.866, 3.312, 9.218], [4.215, 4.904, 2.375], [2.229, 7.733, 6.485], [9.339, 4.685, 1.097], [8.018, 6.17, 9.535], [4.518, 8.961, 6.623], [2.145, 0.961, 0.458], [0.848, 2.238, 7.372], [6.421, 3.645, 1.743], [3.452, 2.583, 6.259], [2.957, 1.313, 3.369], [5.956, 0.9, 8.116], [3.239, 0.887, 8.408], [4.576, 4.559, 9.739], [4.2, 9.871, 0.037], [8.614, 5.335, 5.861], [2.375, 3.168, 9.676]], "Si": [[7.971, 9.61, 10.22], [9.046, 1.326, 3.653], [3.547, 0.976, 9.942], [3.663, 8.307, 0.179], [7.169, 1.709, 8.783], [1.705, 7.914, 3.526], [9.869, 5.313, 6.903], [9.622, 8.643, 3.323], [4.667, 8.702, 3.139], [6.366, 2.312, 5.063], [4.541, 1.22, 3.672], [1.62, 2.237, 3.441], [0.698, 10.304, 5.329], [5.819, 7.547, 0.812], [0.486, 8.769, 0.642], [9.025, 7.352, 8.922], [1.491, 6.688, 9.876], [2.919, 4.683, 9.722], [5.587, 4.314, 2.934], [9.867, 2.535, 8.202], [3.604, 3.652, 5.108], [5.789, 5.087, 5.979], [5.624, 0.221, 0.93], [7.067, 6.87, 3.229], [1.336, 2.364, 0.304], [0.952, 4.969, 4.385], [9.901, 3.622, 2.127], [9.163, 1.273, 0.599], [3.145, 8.985, 5.801]]}}, "run_times": ["melt and quench on the learned potential PET-MAD-S 1.6 (with VASP's single points, to correct its pressure), 6 runs (98 to 103 atoms): 4,408 to 7,972 s each on 4 vCPUs (AMD EPYC, Intel Xeon).", "r²SCAN+rVV10 relaxation in VASP, 6 runs (98 to 103 atoms): 160 to 471 s each on 16 vCPUs (AMD EPYC, Intel Xeon).", "r²SCAN response to a field in VASP, 4 runs (98 to 103 atoms): 482 to 956 s each on 16 vCPUs (AMD EPYC, Intel Xeon).", "r²SCAN+rVV10 force constants in VASP, 4 runs (98 to 103 atoms): 422 to 662 s each on 16 vCPUs (AMD EPYC, Intel Xeon).", "r²SCAN+rVV10 elastic constants in VASP, 6 runs (98 to 103 atoms): 529 to 853 s each on 16 vCPUs (AMD EPYC, Intel Xeon).", "HSE06 levels in VASP, 4 runs (98 to 103 atoms): 84 to 250 s each on 16 vCPUs (AMD EPYC, Intel Xeon).", "r²SCAN optical spectrum in VASP, 4 runs (98 to 103 atoms): 417 to 597 s each on 16 vCPUs (AMD EPYC, Intel Xeon)."]}